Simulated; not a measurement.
{"formula": "VW3", "space_group": "Fm-3m", "property": "relaxed structure and formation energy", "method": {"name": "r²SCAN", "program": "our DFT code", "known_error": "On alloys and other crystals with few anions or none in our tests, it missed measured formation enthalpies by 0.05 eV per atom and volumes by 1.5% on average. Its competing phases and elements may have used any of our builds. Put on one zero, their energies agreed within 0.13 meV per atom in nine of ten, but about one magnetic run in fifty ended in another state."}, "notes": ["A learned potential took the relaxation's first steps, and DFT finished it. No distortion of lower symmetry was looked for, except any that an order of spins or orbitals brings, so the crystal may be unstable against one.", "The values with spin–orbit coupling rest on a further run, with no atom moved. All the others leave it out. In our tests on six compounds, our DFT code and VASP differed by 0.01 eV per atom on average in the coupling's effect on the formation energy.", "The hull is built from a list of measured and predicted phases of these elements, in the same method. Most of those were relaxed by a learned potential and then loosely by DFT, which in a few left the potential's cell as it was.", "In our tests the cohesive energies of 22 transition metals missed by 0.4 eV per atom on average, and a compound carries its elements' errors in proportion.", "The states at the Fermi level are averaged over about 0.1 eV.", "A label such as W1 counts that element's sites, in the structure's order.", "The formation energy is relative to bcc V and bcc W.", "Our list of phases has no other structure of this formula, so none was compared.", "The relaxed crystal is itself among the listed phases, one from the Materials Project."], "structure": {"cell": {"a": 6.244}, "sites": [["V", "4a", 0, 0, 0], ["W", "4b", 0.5, 0.5, 0.5], ["W", "8c", 0.25, 0.25, 0.25]], "relaxed_in": "r²SCAN", "before_relaxation": {"source": "a calculated one from the Open Quantum Materials Database", "space_group": "Fm-3m", "cell": {"a": 6.27}, "sites": [["V", "4a", 0, 0, 0], ["W", "4b", 0.5, 0.5, 0.5], ["W", "8c", 0.25, 0.25, 0.25]]}}, "values": {"formation_energy_eV_per_atom": -0.091, "energy_above_hull_meV_per_atom": 0, "cohesive_energy_eV_per_atom": 7.24, "band_gap_eV": 0.0, "states_at_fermi_level_per_eV_per_atom": 0.39, "unenhanced_sommerfeld_coefficient_mJ_per_K2_per_mol_of_atoms": 0.93, "density_g_per_cm3": 16.44, "volume_Å3_per_atom": 15.22, "magnetic_order": "none", "formation_energy_with_spin_orbit_eV_per_atom": -0.081, "band_gap_with_spin_orbit_eV": 0.0, "states_at_fermi_level_with_spin_orbit_per_eV_per_atom": 0.38, "dimensions_of_bonding": 3, "is_polar": false, "nearest_neighbours_Å": {"V–W": 2.7, "W–W": 2.7}, "neighbours": {"V": "14 W (8 at 2.70 and 6 at 3.12 Å)", "W1": "8 W at 2.70 Å and 6 V at 3.12 Å", "W2": "4 V at 2.70 Å and 10 W (4 at 2.70 and 6 at 3.12 Å)"}, "lowest_mixture_of_other_formulas": [{"formula": "V2W7", "space_group": "P-3m1", "share_of_atoms": 0.75, "formation_energy_eV_per_atom": -0.087, "structure_is_by_analogy": true}, {"formula": "VW2", "space_group": "I4/mmm", "share_of_atoms": 0.25, "formation_energy_eV_per_atom": -0.096, "structure_is_from": "OQMD"}], "energy_above_that_mixture_meV_per_atom": -2}, "notes_on_the_results": {"notes": ["No lower state came from starting with parallel or opposed spins."]}, "run_times": {"relaxation_and_ground_state": ["The learned potential PET-OMat, first guess at the structure, which DFT may not use (4 atoms): 7 s on 4 vCPUs (Intel Xeon).", "Our DFT code, r²SCAN single point, 7 runs: from 4 s (4 atoms, 5×5×5 k-mesh, spin-polarised) to 9 s (8 atoms, 256 k-points, spin-polarised, light settings) on 4 vCPUs, summing to 44 s.", "Our DFT code, r²SCAN relaxation, 2 runs (4 atoms, 5 steps): 9 s (9×9×9 k-mesh) and 18 s (15×15×15 k-mesh) on 4 vCPUs (Intel Xeon).", "Our DFT code, r²SCAN single point with band energies (4 atoms, 9×9×9 k-mesh, bands at 132 k-points): 4 s on 4 vCPUs (AMD EPYC).", "Our DFT code, r²SCAN single point with density of states (4 atoms, 13×13×13 k-mesh): 4 s on 4 vCPUs (AMD EPYC).", "Our DFT code, r²SCAN+SOC single point with density of states (4 atoms, 13×13×13 k-mesh): 9 s on 4 vCPUs (AMD EPYC).", "Together these used 6.3 vCPU-minutes."]}}